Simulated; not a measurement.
{"series": "Reduction of M(VI) with only water's ligands, at a net charge of −2, to M(IV), with a proton for each electron", "what_changes": "the element M", "about": "These values are gathered from the members' own records, and the series may have further members that aren't given here. A pair of members is compared in the methods that have both. The methods disagree on it if two put it in opposite orders, each by more than any stated margin, and it's otherwise too close to tell if one is within that margin. Signs are counted likewise. A percentage is null where the mean size is within the margin. Agreement between methods doesn't show that they're right.", "quantities": [{"quantity": "standard potential against the hydrogen electrode, in V, with 12 outer waters", "methods_and_checks": ["Single points in def2-TZVPD and SMD water, with any CCSD(T) in a local approximation (DLPNO) and near its basis limit, on B3LYP-D4's structures and vibrations of the lowest forms that a learned potential proposed, at 25 °C. Any CCSD(T) has ωB97M-V's outer waters. All methods share their arrangements, which scatter by about 6 kJ/mol a solute, so small differences between members may be chance. Against 76 potentials that were measured, or follow from measured constants, ωB97M-V's values with 12 outer waters were 0.20 V off on average (34% of their mean size), with a mean error of +0.12. The other methods' average misses were: PBE0-D3(BJ) 0.19, r²SCAN-D4 0.31, CCSD(T) 0.08 (on 12). Between like-charged cases that differ only in the ion or the ligand, the 104 changes were off by 35% of their measured mean size, and 96% of the 83 of 0.2 V or more had the right sign. Within one oxidation state, the 46 changes were off by 14% of their measured mean size, and 100% of the 35 of 0.2 V or more had the right sign. The check of ωB97M-V, whose marks were 0.3 V, 50% and 85%, was passed."], "members": [{"member": "Se", "note": "[SeO₄]²⁻ + 2 H⁺ + 2 e⁻ ⇌ [SeO₃]²⁻ + H₂O.", "ωB97M-V": 0.71, "PBE0-D3(BJ)": 0.72, "r²SCAN-D4": 0.67, "CCSD(T)": 0.81}, {"member": "Te", "note": "[TeO₂(OH)₄]²⁻ + 2 H⁺ + 2 e⁻ ⇌ [TeO₃]²⁻ + 3 H₂O.", "ωB97M-V": 0.94, "PBE0-D3(BJ)": 1.04, "r²SCAN-D4": 0.87, "CCSD(T)": 1.06}], "agreement": {"margin": 0.05, "all methods": {"on_each_member's_sign": {"agree": 2, "disagree": 0}, "on_each_pair's_order": {"agree": 1, "disagree": 0}}, "PBE0-D3(BJ) against ωB97M-V": {"on_each_member's_sign": {"agree": 2, "disagree": 0}, "on_each_pair's_order": {"agree": 1, "disagree": 0}, "mean_difference": 0.055, "mean_absolute_difference_as_percent_of_the_mean_size": 6.7, "mean_absolute_difference_in_changes_between_members_as_percent_of_their_mean_size": 39.1}, "r²SCAN-D4 against ωB97M-V": {"on_each_member's_sign": {"agree": 2, "disagree": 0}, "on_each_pair's_order": {"agree": 1, "disagree": 0}, "mean_difference": -0.055, "mean_absolute_difference_as_percent_of_the_mean_size": 6.7, "mean_absolute_difference_in_changes_between_members_as_percent_of_their_mean_size": 13.0}, "CCSD(T) against ωB97M-V": {"on_each_member's_sign": {"agree": 2, "disagree": 0}, "on_each_pair's_order": {"agree": 1, "disagree": 0}, "mean_difference": 0.11, "mean_absolute_difference_as_percent_of_the_mean_size": 13.3, "mean_absolute_difference_in_changes_between_members_as_percent_of_their_mean_size": 8.7}}}, {"quantity": "standard potential against the hydrogen electrode, in V, with no outer waters", "methods_and_checks": ["Single points in def2-TZVPD and SMD water, with any CCSD(T) in a local approximation (DLPNO) and near its basis limit, on B3LYP-D4's structures and vibrations of the lowest forms that a learned potential proposed, at 25 °C. Each species' form was chosen by ωB97M-V, allowing for outer waters, and so needn't be its lowest without them, or in another method. Against 76 potentials that were measured, or follow from measured constants, ωB97M-V's values with no outer waters were 0.47 V off on average (83% of their mean size), with a mean error of +0.43. The other methods' average misses were: PBE0-D3(BJ) 0.36, r²SCAN-D4 0.27, LC-ωPBE-D3(BJ) 0.44, CCSD(T) 0.29 (on 12). Between like-charged cases that differ only in the ion or the ligand, the 104 changes were off by 29% of their measured mean size, and 99% of the 83 of 0.2 V or more had the right sign. Within one oxidation state, the 46 changes were off by 18% of their measured mean size, and 100% of the 35 of 0.2 V or more had the right sign. The check of ωB97M-V, whose marks were 0.3 V, 50% and 85%, was missed."], "members": [{"member": "Se", "note": "[SeO₄]²⁻ + 2 H⁺ + 2 e⁻ ⇌ [SeO₃]²⁻ + H₂O.", "ωB97M-V": 0.61, "PBE0-D3(BJ)": 0.58, "r²SCAN-D4": 0.52, "LC-ωPBE-D3(BJ)": 0.55, "CCSD(T)": 0.7}, {"member": "Te", "note": "[TeO₂(OH)₄]²⁻ + 2 H⁺ + 2 e⁻ ⇌ [TeO₃]²⁻ + 3 H₂O.", "ωB97M-V": 0.95, "PBE0-D3(BJ)": 0.97, "r²SCAN-D4": 0.8, "LC-ωPBE-D3(BJ)": 0.93, "CCSD(T)": 1.06}], "agreement": {"margin": 0.05, "all methods": {"on_each_member's_sign": {"agree": 2, "disagree": 0}, "on_each_pair's_order": {"agree": 1, "disagree": 0}}, "PBE0-D3(BJ) against ωB97M-V": {"on_each_member's_sign": {"agree": 2, "disagree": 0}, "on_each_pair's_order": {"agree": 1, "disagree": 0}, "mean_difference": -0.005, "mean_absolute_difference_as_percent_of_the_mean_size": 3.2, "mean_absolute_difference_in_changes_between_members_as_percent_of_their_mean_size": 14.7}, "r²SCAN-D4 against ωB97M-V": {"on_each_member's_sign": {"agree": 2, "disagree": 0}, "on_each_pair's_order": {"agree": 1, "disagree": 0}, "mean_difference": -0.12, "mean_absolute_difference_as_percent_of_the_mean_size": 15.4, "mean_absolute_difference_in_changes_between_members_as_percent_of_their_mean_size": 17.6}, "LC-ωPBE-D3(BJ) against ωB97M-V": {"on_each_member's_sign": {"agree": 2, "disagree": 0}, "on_each_pair's_order": {"agree": 1, "disagree": 0}, "mean_difference": -0.04, "mean_absolute_difference_as_percent_of_the_mean_size": 5.1, "mean_absolute_difference_in_changes_between_members_as_percent_of_their_mean_size": 11.8}, "CCSD(T) against ωB97M-V": {"on_each_member's_sign": {"agree": 2, "disagree": 0}, "on_each_pair's_order": {"agree": 1, "disagree": 0}, "mean_difference": 0.1, "mean_absolute_difference_as_percent_of_the_mean_size": 12.8, "mean_absolute_difference_in_changes_between_members_as_percent_of_their_mean_size": 5.9}}}]}